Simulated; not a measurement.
{"formula": "La4Co3O9", "space_group": "Pnma", "property": "relaxed structure and formation energy", "method": {"name": "r²SCAN+U (U = 2.3 eV on Co)", "program": "dft", "known_error": "On oxides and halides with a U in our tests, it missed measured formation enthalpies by 0.03 eV per atom and volumes by 1% on average. Its competing phases and elements may have used any of our builds. Put on one zero, their energies agreed within 0.13 meV per atom in nine of ten, but about one magnetic run in fifty ended in another state."}, "notes": ["The hull is built from a list of measured and predicted phases of these elements, in the same method. Most of those were relaxed by a learned potential and then loosely by DFT, which in a few left the potential's cell as it was.", "The energies of the metals with a U, and of O₂, F₂ and Cl₂, each have a shift that is fitted to measured formation enthalpies.", "A label such as La1 counts that element's sites, in the structure's order.", "The formation energy is relative to double hcp La, Co's fitted energy and O₂'s fitted energy.", "Our list of phases has no other structure of this formula, so none was compared.", "In our tests on oxides, the gap in r²SCAN with a U missed measured ones by 0.5 eV on average, and was about as often too wide as too narrow.", "r²SCAN+U can choose the wrong magnetic order, or give one to a crystal that really has none."], "caution": "Some of these results are doubtful; see the notes after them.", "structure": {"cell": {"a": 5.471, "b": 28.397, "c": 5.7}, "sites": [["La", "8d", 0.2579, 0.0496, 0.0157], ["La", "8d", 0.2349, 0.1724, 0.9814], ["Co", "4c", 0.2036, 0.25, 0.4422], ["Co", "8d", 0.2489, 0.1102, 0.4993], ["O", "4c", 0.3383, 0.25, 0.1132], ["O", "8d", 0.0147, 0.6187, 0.7377], ["O", "8d", -0.0073, 0.6027, 0.2421], ["O", "8d", 0.2168, 0.6892, 0.0767], ["O", "8d", 0.2616, 0.5305, 0.9313]], "relaxed_in": "r²SCAN+U (U = 2.3 eV on Co)", "before_relaxation": {"source": "a calculated one from the Materials Project", "space_group": "Pnma", "cell": {"a": 5.487, "b": 28.451, "c": 5.745}, "sites": [["La", "8d", 0.2462, 0.0493, 0.0171], ["La", "8d", 0.2487, 0.1716, 0.9796], ["Co", "4c", 0.2036, 0.25, 0.4402], ["Co", "8d", 0.2496, 0.1095, 0.4989], ["O", "4c", 0.3305, 0.25, 0.1117], ["O", "8d", 0.0002, 0.6191, 0.7501], ["O", "8d", 0.0045, 0.6017, 0.2536], ["O", "8d", 0.2365, 0.6885, 0.0793], ["O", "8d", 0.2464, 0.53, 0.9325]]}}, "values": {"formation_energy_eV_per_atom": -2.8, "energy_above_hull_meV_per_atom": 20, "band_gap_eV": 2.45, "gap_is_direct": true, "least_direct_gap_eV": 2.45, "density_g_per_cm3": 6.57, "volume_Å3_per_atom": 13.84, "magnetic_order": "antiferromagnetic", "kind_of_order_is_decided_in_this_method": true, "net_moment_μB_per_formula_unit": 0.0, "dimensions_of_bonding": 3, "is_polar": false, "nearest_neighbours_Å": {"Co–O": 1.94, "La–O": 2.32}, "neighbours": {"La1 and La2": "8 O at 2.32 to 3.06 Å [1 more O at 3.38 to 3.44 Å]", "Co1": "4 O (2 at 1.94 and 2 at 2.02 Å) [CoO₄ tetrahedron, angles 102 to 126°]", "Co2": "6 O (4 at 1.99, 1 at 2.29 and 1 at 2.30 Å) [CoO₆ octahedron, uneven bonds, angles 85 to 94°]", "O1": "2 Co at 2.02 Å (120° apart) and 2 La at 2.40 Å", "O2 and O3": "2 Co at 1.99 Å (165 to 167° apart) and 4 La at 2.51 to 2.84 Å", "O4": "2 Co at 1.94 and 2.29 Å and 3 La (1 at 2.37, 1 at 2.54 and 1 at 3.06 Å)", "O5": "1 Co at 2.30 Å and 4 La at 2.32 to 2.91 Å"}, "shortest_distances_of_other_pairs_Å": {"La–Co": 3.19, "La–La": 3.5, "Co–Co": 3.51}, "lowest_mixture_of_other_formulas": [{"formula": "La2O3", "space_group": "P-3m1", "share_of_atoms": 0.625, "formation_energy_eV_per_atom": -3.771, "structure_is_from": "the Materials Project"}, {"formula": "CoO", "space_group": "P6_3mc", "share_of_atoms": 0.375, "formation_energy_eV_per_atom": -1.233, "structure_is_from": "the Materials Project"}], "energy_above_that_mixture_meV_per_atom": 20}, "notes_on_the_results": {"notes": ["DFT reaches this structure both by itself and after a learned potential has taken the relaxation's first steps. No distortion of lower symmetry was looked for, except any that an order of spins or orbitals brings, so the crystal may be unstable against one.", "Through its 8 O, La1 shares faces with 3 La and 3 Co, edges with 2 La and 1 Co, and corners with 10 La and 1 Co. Through its 8 O, La2 shares faces with 3 La and 3 Co, edges with 2 Co, and corners with 9 La and 3 Co. Through its 4 O, Co1 shares edges with 2 La, and corners with 6 La and 4 Co (Co–O–Co 120 to 141°). Through its 6 O, Co2 shares faces with 6 La, edges with 2 La, and corners with 1 La and 5 Co (Co–O–Co 141 to 167°).", "The CoO in the mixture lies 4 meV per atom below its usual form, which is in space group Fm-3m (COD 1533087).", "The relaxed crystal is itself among the listed phases, one from the Materials Project, and the Materials Project or the COD lists a sample in its space group.", "Occupations of the d shells' natural orbitals, out of 1 for each spin, with U = 2.3 eV on Co: Co1, majority 1.00, 0.99 × 3, 0.98 and minority 0.99 × 2, 0.13, 0.12, 0.10; Co2, majority 1.00, 0.99 × 4 and minority 0.98 × 2, 0.21, 0.10, 0.07.", "The electrons with a U may settle in several states, and this is the lowest that a search found in this cell.", "The band gap is direct, at Γ."]}, "run_times": {"relaxation_and_ground_state": ["The learned potential PET-OMat, first guess at the structure, which DFT may not use (64 atoms): 15 s on 4 vCPUs (Intel Xeon).", "r²SCAN+U single point, 51 runs: from 23 s (64 atoms, 18 k-points, light settings) to 2.8 min (64 atoms, 96 k-points, spin-polarised) on 16 vCPUs (AMD EPYC), summing to 61 min.", "r²SCAN+U search for the lowest filling of the orbitals, 3 runs (64 atoms, 9 k-points, spin-polarised, light settings): 2.3 to 14 min each on 16 vCPUs (AMD EPYC), summing to 21 min.", "r²SCAN+U relaxation, 4 runs (64 atoms, 18 k-points, spin-polarised): from 85 s (5 steps) to 4.2 min (6 steps) on 16 vCPUs (AMD EPYC), summing to 10 min.", "r²SCAN+U single point with band energies, 2 runs (64 atoms, 48 k-points, spin-polarised): 2.9 min (bands at 16 k-points) and 4.4 min (bands at 45 k-points) on 16 vCPUs (AMD EPYC).", "Together these used 27 vCPU-hours."]}}